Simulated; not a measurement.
{"formula": "Fe2NiB", "space_group": "Pnma", "property": "Bader charges", "method": {"name": "r²SCAN, with Bader's analysis of the density", "program": "our DFT code", "known_error": "In our tests on over 100 crystals, our DFT code's and VASP's mean charges of an element differed by 0.01 e in the median, and by about 0.3 e at most, in perchlorates, where our DFT code's match a calculation with all the electrons."}, "notes": ["A Bader charge is not an oxidation state: in a salt it's usually smaller, and in an alloy it also counts how the atoms share the space.", "Our own script averages the atoms' charges, and gives any maximum of the density on a bond between two like atoms of a non-metal or metalloid to those atoms.", "Electrons between the atoms, as in an electride, count as an atom's unless the density has a maximum there.", "The remaining notes are on the crystal's structure and ground state.", "A real form can lie above another if it is made at high pressure or temperature. DFT can also misrank two forms, as r²SCAN puts rutile above anatase, and hcp Co above bcc.", "r²SCAN puts the magnetic metals Cr, Fe and Co too low in energy beside many of their compounds, so one that has been made can seem unstable, most of all where that element is among its competing phases.", "r²SCAN can give a metal moments that are too large, or that the real one lacks, and can choose the wrong order."], "values": {"mean_charges_e": {"Fe": 0.39, "Ni": -0.11, "B": -0.68}, "mean_basin_volumes_Å3": {"Fe": 10.0, "Ni": 10.9, "B": 8.1}}, "structure": {"cell": {"a": 5.316, "b": 6.586, "c": 4.466}, "sites": [["Fe", "8d", 0.1766, 0.0607, 0.1543], ["Ni", "4c", 0.0257, 0.25, 0.6296], ["B", "4c", 0.3733, 0.25, 0.4585]], "relaxed_in": "r²SCAN", "starting_structure": "a calculated one from the Materials Project"}, "ground_state": {"method": "r²SCAN", "program": "our DFT code", "energy_above_hull_meV_per_atom": 72, "magnetic_order": "ferromagnetic"}, "notes_on_the_results": {"notes": ["The remaining notes are on the crystal's structure and ground state.", "Another structure of this formula, one from the Materials Project in space group I-4, lies 11 meV per atom below the crystal."]}, "run_times": {"this_property": ["Our DFT code, r²SCAN single point with Bader charges (16 atoms, 560 k-points, spin-polarised): 81 s on 16 vCPUs (AMD EPYC)."]}}